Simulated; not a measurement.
{"formula": "Na9U3Si4O20F2", "space_group": "P2/m", "property": "effective masses", "method": {"name": "r²SCAN+U without spin–orbit coupling or phonons, as the bare bands' conductivity masses, averaged over each edge's carriers at 300 K", "program": "The DFT code and BoltzTraP2 26.3.1"}, "notes": ["A carrier's mass is the harmonic mean over directions.", "The distance to the next band is the least at one k-point, among the states within 0.1 eV of the edge.", "A density-of-states mass is that of one band with both spins which would hold as many carriers.", "The moments are held in their order, which a real crystal may have lost at 300 K. Another order, even of nearly the same energy, can halve or double a heavy mass.", "Values are capped at 50 mₑ. A heavier mass is only rough, and the interpolation's noise can make it far too light.", "These masses can depend strongly on the U, and with the same U two codes differed by a quarter in one of our tests. Real carriers in such a crystal may hop as small polarons, which are left out.", "In reality an actinide's 5f bands are much changed by spin–orbit coupling and by correlation, which are left out, so the figures for any edge that is made of them are only a rough guide.", "Coordinates of k are in the reciprocal axes of the conventional cell.", "The remaining notes are on the crystal's structure and ground state.", "The ground state's moments on uranium are the spins alone, without the orbital moments that spin–orbit coupling brings. The real moments on uranium, and their order, may be quite different, or they may vanish.", "The ground state's band edges weren't searched for again with spin–orbit coupling, so its gap with that may be too wide. The ground state's two gaps alone don't show whether spin–orbit coupling has inverted the bands.", "In our tests on UO₂, CeO₂ and CeF₃, the gap in r²SCAN+U was about 1 to 3 eV too narrow (against the measured gaps in Chen and Kaltsoyannis, J. Phys. Chem. C 126, 11426, 2022; Lukens et al., Chemical Science, 2023; and Itoh et al., Journal of Luminescence, 2009).", "With spin–orbit coupling a gap in r²SCAN+U is usually too narrow, unless the bands are inverted, so it needn't be nearer the real one than the gap without.", "r²SCAN+U can choose the wrong magnetic order, or give one to a crystal that really has none."], "caution": "Some of these results are doubtful; see the notes after them.", "structure": {"cell": {"a": 5.866, "b": 7.391, "c": 11.811, "beta": 95.08}, "sites": [["Na", "1a", 0, 0, 0], ["Na", "2j", 0.5, 0.248, 0], ["Na", "2k", 0, 0.2725, 0.5], ["Na", "2l", 0.5, 0.274, 0.5], ["Na", "2n", 0.2822, 0.5, 0.7209], ["U", "1b", 0, 0.5, 0], ["U", "2m", 0.2878, 0, 0.713], ["Si", "4o", 0.2022, 0.2828, 0.2366], ["O", "2m", 0.2638, 0, 0.5545], ["O", "2m", 0.3154, 0, 0.8706], ["O", "2n", 0.1938, 0.5, 0.2597], ["O", "2n", 0.2612, 0.5, 0.9137], ["O", "4o", 0.0115, 0.2059, 0.6984], ["O", "4o", 0.1745, 0.2517, 0.1013], ["O", "4o", 0.4481, 0.2158, 0.297], ["F", "2n", 0.2555, 0.5, 0.5334]], "relaxed_in": "r²SCAN+U (U = 1 eV on uranium)", "starting_structure": "a calculated one from the Materials Project"}, "values": {"electron_mass_mₑ": "over 50", "electron_masses_by_direction_mₑ": {"along a": "over 50", "along b": "over 50", "normal to the ab plane": "over 50"}, "electron_density_of_states_mass_mₑ": 37, "effective_density_of_conduction_states_at_300_K_per_cm3": 5.6e+21, "conduction_bottom_at": "Γ", "distance_to_the_next_conduction_band_of_its_spin_eV": 0.0, "distance_to_the_conduction_bottom_of_the_other_spin_eV": 0.0, "hole_mass_mₑ": "over 50", "hole_masses_by_direction_mₑ": {"along a": "over 50", "along b": "over 50", "normal to the ab plane": "over 50"}, "hole_density_of_states_mass_mₑ": 18, "effective_density_of_valence_states_at_300_K_per_cm3": 1.9e+21, "valence_top_at": "zone-boundary point k = (0.5, 0, −0.5)", "distance_to_the_next_valence_band_of_its_spin_eV": 1.82, "distance_to_the_valence_top_of_the_other_spin_eV": 1.48}, "ground_state": {"method": "r²SCAN+U", "program": "dft", "energy_above_hull_meV_per_atom": 0, "magnetic_order": "ferromagnetic", "kind_of_order_is_decided_in_this_method": false}, "notes_on_the_results": {"notes": ["Electrons, whose edge lies at Γ: 660 mₑ along a, 5600 along b and 16000 normal to the ab plane, with a harmonic mean of 1700. Their density-of-states mass, that of one band with both spins which would hold as many carriers as all their valleys do, is 36.8 mₑ. At the edge's own wavevector, the next band of its spin lies 0.01 eV higher. Among the states within 0.1 eV of the edge, that vertical distance falls to zero. The other spin's edge lies at about the same level.", "The valence band comes within 0.02 eV of its top at Γ too.", "Holes, whose edge lies at the zone-boundary point k = (0.5, 0, −0.5): 7900 mₑ along a, 67000 along b and over 100000 normal to the ab plane, with a harmonic mean of 21000. Their band comes within 0.02 eV of that edge at Γ, where the gap counts as direct. Their density-of-states mass, that of one band with both spins which would hold as many carriers as all their valleys do, is 17.6 mₑ. At the edge's own wavevector, the next band of its spin lies 1.82 eV lower. Among the states within 0.1 eV of the edge, that vertical distance is no smaller. The other spin's edge lies about 1.48 eV lower.", "The gap of these bands, 0.67 eV, is well under HSE06's, 2.01, so their edges may be other states than the real ones, or have other shapes.", "The remaining notes are on the crystal's structure and ground state.", "The magnetic order is undecided, since the lowest states are too close to rank with confidence."], "on_the_method": {"known_error": "We have no test on magnets or on bands as narrow as its electrons' and holes', whose masses depend strongly on the functional and the U, and whose real carriers often hop as small polarons."}}, "run_times": {"this_property": ["r²SCAN+U single point with band energies, 5 runs (38 atoms, 96 k-points, spin-polarised): from 75 s (bands at 38 k-points) to 4.5 min (bands at 320 k-points) on 16 vCPUs (AMD EPYC), summing to 13 min.", "BoltzTraP2, band interpolation and Boltzmann transport (38 atoms, 13 bands, 38 irreducible k-points): 3 s on 4 vCPUs (AMD EPYC).", "Together these used 3.5 vCPU-hours."]}}